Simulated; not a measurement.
{"formula": "La4SbAs3", "space_group": "Pmmm", "property": "optical response and colour of a metal", "method": {"name": "r²SCAN+rVV10", "program": "dft", "known_error": "In our tests on 21 metals, its reflectance near 633 nm missed the measured one by 4 percentage points in the median, but by 19 to 28 in copper, TiN and AuAl₂, and in an earlier test by 38 in VN."}, "notes": ["The spectrum is that of independent particles, without local fields or spin–orbit coupling. The free electrons' damping isn't calculated, but taken as 0.1 eV. The transitions between bands are smeared by 0.1 eV, and their lifetimes, which would smooth peaks and dips, are left out.", "A reflectance is a flat surface's at normal incidence, and the colour is that of its mirror reflection in daylight. They and ε are means over polarisations. The film is free-standing and has that mean ε, and the sunlight is AM1.5G. The sphere is far smaller than the wavelength, and a value for a range is a mean over photon energy. The dip is the lowest clear local minimum from 390 to 750 nm, and its place is only rough.", "r²SCAN+rVV10 misplaces the f levels of La, so the transitions from or to them are unreliable."], "caution": "Some of these results are doubtful; see the notes after them.", "structure": {"cell": {"a": 4.42, "b": 6.279, "c": 8.875}, "sites": [["La", "1a", 0, 0, 0], ["La", "1c", 0, 0, 0.5], ["La", "2t", 0.5, 0.5, 0.262], ["Sb", "1e", 0, 0.5, 0], ["As", "1g", 0, 0.5, 0.5], ["As", "2s", 0.5, 0, 0.2522]], "relaxed_in": "r²SCAN+rVV10", "starting_structure": "a calculated one from the Alexandria database"}, "values": {"unscreened_plasma_energy_of_free_electrons_eV": null, "polarisation_of_plasmon_and_onset": "none, as they are those of the mean ε", "lowest_plasmon_eV": null, "interband_onset_eV": null, "reflectance_percent": {"450 nm": 35, "550 nm": 32, "633 nm": 34, "650 nm": 34}, "permittivity_at_633_nm": {"ε1": 7.9, "ε2": 8.5}, "dip_in_reflectance": {"wavelength_nm": 530, "reflectance_percent": 32}, "interband_ε2": {"0.5 eV": 8.7, "0.75 eV": 11, "1 eV": 9.8, "1.25 eV": 9.2, "1.5 eV": 9.3, "2 eV": 8.3, "3 eV": 9.6, "5 eV": 8.2}, "colour_CIELAB": {"L*": 64, "a*": 3, "b*": -3, "C*": 4}, "sunlight_absorbed_by_an_opaque_piece_percent": 64, "daylight_through_a_10_nm_film_percent": 46, "width_of_hyperbolic_range_eV": 0.0, "absorption_of_a_small_sphere_in_water_um2_per_um3": {"400 to 700 nm": 10, "700 to 1350 nm": 4.7}, "mean_interband_ε2_from_800_to_2500_nm": 9.9}, "ground_state": {"method": "r²SCAN+rVV10", "program": "dft", "energy_above_hull_meV_per_atom": 25, "magnetic_order": "none"}, "notes_on_the_results": {"notes": ["In this method it is a semimetal, whose few free carriers depend on how the Fermi level is smeared. Their plasma energy comes out about 0.6 eV (0.6 along a, 0.7 along b and 0.6 along c), which is too rough to count as a value, and the plasmon gets none either.", "Up to 8 eV, the mean ε₂ of the transitions between bands has local peaks of 11 at 0.8 eV, 11 at 3.9 eV and 9.6 at 5.8 eV. It is already over 1 at 0.3 eV, the lowest energy that is looked at, so no onset is given.", "The absorption of a small sphere of it in water has no strong, clear peak between 0.5 and 5 eV, but rises to 43 μm² per μm³ by 5 eV. The sphere's plasmon needs ε₁ near −3.5 and a small ε₂.", "The remaining notes are on the crystal's structure and ground state.", "The ground state's bands, in r²SCAN+rVV10, touch or overlap only slightly, and that functional can close a real gap."]}, "run_times": {"this_property": ["r²SCAN+rVV10 single point with independent-particle optics (8 atoms, 240 k-points, 60-point k-mesh for the optics, 167 bands, k·p interpolation between the k-points): 97 s on 4 vCPUs (AMD EPYC)."]}}